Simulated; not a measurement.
{"formula": "BiB3O6", "space_group": "C2", "property": "the electronic and static permittivities, Born charges and optical vibrations at Γ", "method": {"name": "the dielectric response, starting from the crystal as relaxed in revPBE+D3", "program": "our DFT code", "run_in": "revPBE+D3", "as_run": ["Our DFT code calculated the response to a field and the vibrations at Γ by perturbation theory in revPBE+D3, for the relaxed crystal."], "by_quantity": ["birefringence: revPBE+D3, of the electrons alone, at long wavelengths; in size", "refractive index: revPBE+D3, of the electrons alone, at long wavelengths"], "in_general": "Perturbation theory gives the electronic permittivity and, except in most magnets, the Born charges. Where it can't take the ground state's functional, another stands in. Harmonic vibrations give the ions' part. Against measurements, r²SCAN's electronic permittivity was typically 5% off (HSE06's 2%), at worst 31% high or 66% low, and the top frequency 3%. Across 120 crystals, r²SCAN's static permittivity was typically 4% off below 20, and 21% above. Our DFT code gives the electrons' response and force constants. A repeat uses VASP. Our own scripts take slopes where runs give only forces or Berry phases, impose symmetry and sum rules, find the modes, and apply Gonze and Lee's formulas."}, "notes": ["Our DFT code calculated the response to a field and the vibrations at Γ by perturbation theory in revPBE+D3, for the relaxed crystal."], "values": {"electronic_permittivity": 3.6, "static_permittivity": 9.6, "refractive_index": 1.897, "birefringence": 0.195, "lowest_optical_vibration_at_Γ_in_cm⁻¹": 128, "highest_vibration_at_Γ_without_the_longitudinal_shift_in_cm⁻¹": 1431, "highest_vibration_at_Γ_with_the_longitudinal_shift_in_cm⁻¹": 1476}, "structure": {"cell": {"a": 7.262, "b": 4.881, "c": 6.536, "beta": 104.88}, "sites": [["Bi", "2a", 0, 0, 0], ["B", "2b", 0, 0.6835, 0.5], ["B", "4c", 0.2481, 0.5372, 0.3056], ["O", "4c", 0.0925, 0.8676, 0.6824], ["O", "4c", 0.1421, 0.5083, 0.4467], ["O", "4c", 0.2102, 0.6935, 0.1243]], "relaxed_in": "revPBE+D3", "starting_structure": "a measured one from the Crystallography Open Database"}, "notes_on_the_results": {"notes": ["Electronic permittivity ε∞, with the ions held: 3.32 along b, and from 3.40 to 4.07 in the plane of a and c, with a mean of 3.60. Well below the gap and above the vibrations, the mean gives a refractive index of 1.897, and the birefringence is 0.195.", "Born charges in e, as means over directions: Bi +4.16 (principal values +3.46, +3.61 and +5.41), B1 +2.85 (principal values +2.59, +2.74 and +3.21), B2 +2.21 (principal values +0.97, +2.67 and +2.98), O1 −2.01 (principal values −2.91, −2.28 and −0.82), O2 −1.76 (principal values −2.99, −1.34 and −0.96), O3 −1.94 (principal values −3.22, −1.85 and −0.76).", "Static permittivity, with the ions free and the cell held: 6.18 along b, and from 7.82 to 14.8 in the plane of a and c, with a mean of 9.61. Of the 6.01 that the ions add to the mean, 2.13 comes from the vibration at 128 cm⁻¹ (kinetic energy 48% O, 36% Bi and 17% B), 0.90 from that at 165 cm⁻¹ (67% O and 24% Bi) and 0.65 from that at 148 cm⁻¹ (76% O, 13% Bi and 10% B). The polar vibrations' mean frequency, weighted by what each adds and taken over inverse squares, is 169 cm⁻¹.", "Optical vibrations at Γ, without the longitudinal shift, run from 128 to 1431 cm⁻¹, and number 27. The lowest one's kinetic energy is 48% O, 36% Bi and 17% B, and the highest one's 68% B and 32% O. With the field that a long polar wave brings, the highest frequency in any direction is 1476 cm⁻¹."]}, "run_times": {"this_calculation": ["Our DFT code, revPBE+D3 DFPT Γ-point phonons, permittivity and Born charges with their ground state (10 atoms, 96 k-points, 256-point k-mesh for the field's response in a reduced basis): 42 s on 16 vCPUs (AMD EPYC)."]}}